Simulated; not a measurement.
{"formula": "VFe11Si4", "space_group": "R-3m", "property": "altermagnetism and spin splitting", "method": {"name": "r²SCAN", "program": "dft", "known_error": "Its classing of a given order agreed with a second analysis for all 137 antiferromagnets in our tests, so it is as sure as the calculated order and structure."}, "notes": ["In the calculated order, spins are parallel out to 2.46 Å, and opposed in all of the Fe5–Fe5 pairs at 2.77 Å and in none of the Fe2–Fe6 pairs at 2.80 Å. An element's sites are numbered as they come in the structure. The real crystal's pattern can be another.", "The remaining notes are on the crystal's structure and ground state.", "r²SCAN puts the magnetic metals Cr, Fe and Co too low in energy beside many of their compounds, so one that has been made can seem unstable, most of all where that element is among its competing phases.", "r²SCAN can give a metal moments that are too large, or that the real one lacks, and can choose the wrong order."], "values": {"is_altermagnet": false, "largest_spin_moment_within_a_sphere_μB": 2.7}, "structure": {"cell": {"a": 3.975, "c": 38.851}, "sites": [["V", "3a", 0, 0, 0], ["Fe", "3b", 0, 0, 0.5], ["Fe", "6c", 0, 0, 0.0623], ["Fe", "6c", 0, 0, 0.1879], ["Fe", "6c", 0, 0, 0.25], ["Fe", "6c", 0, 0, 0.3134], ["Fe", "6c", 0, 0, 0.4371], ["Si", "6c", 0, 0, 0.1252], ["Si", "6c", 0, 0, 0.3746]], "relaxed_in": "r²SCAN", "starting_structure": "a guess, made by putting other elements into another crystal's structure, and relaxing or resizing it with learned potentials"}, "ground_state": {"method": "r²SCAN", "program": "dft", "energy_above_hull_meV_per_atom": 17, "magnetic_order": "antiferromagnetic"}, "notes_on_the_results": {"notes": ["It isn't an altermagnet, since a translation takes one spin's atoms to the other's, which makes the two spins' bands the same at every k-point. None of the orders that were searched is one."]}}